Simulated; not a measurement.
{"formula": "Ge4Se3S", "space_group": "P-1", "property": "a dopant's or impurity's charge states, levels and formation energy", "of": {"defect": "interstitial Zn"}, "series": ["Guests between the atoms in Ge4Se3S (P-1)", "Zn between the atoms in different crystals"], "results": {"r²SCAN+rVV10": {"method": {"name": "r²SCAN+rVV10 supercell at one k-point, searched from several starting structures in PBEsol, with more supplied afterwards, corrected for its size, and set against HSE06's band edges, with the energies of the states that are stable or nearly so from a larger supercell of 144 atoms at four k-points", "program": "VASP 6.6.1 for the supercells and the alignment of the band edges, and our DFT code for the host's permittivities, gap in HSE06 and competing phases, with our own scripts for the search, the relaxations and the size correction", "known_error": "As it's run here, against 10 measured levels of interstitials (all in Si or Ge), this method was 0.08 eV off on average, or 7% of the gap (18% at worst), where guessing mid-gap is 27% off. Any that it didn't find in the gap (2) count as at its edge. That passed our mark. The tests of the method as it's run here weren't blind: the calculation, and our rules for which values count, were refined after results on those cases had been seen, though nothing was fitted to them. Formation energies were checked only for 8 interstitial 3d metals in Si, and were 0.43 eV (16%) from measured ones on average, and mostly too low.", "formation_energies": "They are VASP's, all lowered by 0.01 eV, which is our DFT code's difference from it on single points at a charge of 0, each with its own elements. That is because VASP's PAW files here are lighter."}, "values": {"host_band_gap_in_HSE06_eV": 1.46, "stable_charges": [2, 0, -2], "further_charges_may_be_stable": true, "transition_levels": [{"charges": "+2/0", "above_valence_band_eV": 0.71, "below_conduction_band_eV": 0.75}, {"charges": "0/-2", "above_valence_band_eV": 1.05, "below_conduction_band_eV": 0.41}], "formation_energy_with_fermi_level_at_valence_band_top_eV": {"+2": 0.81, "+1": 1.59, "0": 2.23, "-1": 3.41, "-2": 4.33}, "formation_energy_with_fermi_level_in_mid_gap_eV": 2.23, "growth_for_these_energies": {"favours_the_defect": "most", "chemical_potentials_from_elements_at_0_K_eV": {"Zn": -1.35}, "in_equilibrium_with": ["the phases into which the crystal would decompose, in its place", "elemental Ge", "solid GeS₂ from the Materials Project", "solid ZnS from the Materials Project"]}, "capture_of_a_carrier": {"check_of_the_relaxation_energy": {"method": "r²SCAN+rVV10 in VASP, on its own structures, corrected for each cell's size", "in_the_first_supercell_at_one_k_point_eV": 0.25, "in_144_atoms_with_four_k_points_eV": 0.48}, "doubt": "In r²SCAN+rVV10 a larger supercell with four k-points makes the relaxation energy 92% higher. Neither cell's value is known to be right. This capture's own is the first cell's, so it and the distance, Huang–Rhys factor, barrier and emission that go with it can't be trusted. The zero-phonon line doesn't depend on it.", "charge_before": 1, "captures": "hole", "zero_phonon_line_eV": 0.77, "relaxation_energy_eV": 0.25, "mean_phonon_energy_meV": null, "huang_rhys_factor": null, "classical_barrier_to_nonradiative_capture_eV": null, "emission_peak_if_radiative_eV": null, "emission_width_at_300_K_eV": null}}, "bader_charges": {"method": "Bader's partition of r²SCAN+rVV10's density in our DFT code, on VASP's structures and spins, in units of e. They are usually much smaller than formal charges.", "by_the_cell's_charge": {"+2": {"guest": 0.69, "nearest_neighbours": [{"element": "Ge", "count": 1, "mean_charge": 0.66, "in_the_perfect_crystal": 0.69}, {"element": "Se", "count": 3, "mean_charge": -0.7, "in_the_perfect_crystal": -0.68}]}, "0": {"guest": 0.71, "nearest_neighbours": [{"element": "Ge", "count": 1, "mean_charge": 0.17, "in_the_perfect_crystal": 0.74}, {"element": "Se", "count": 2, "mean_charge": -0.74, "in_the_perfect_crystal": -0.68}, {"element": "S", "count": 1, "mean_charge": -0.89, "in_the_perfect_crystal": -0.86}]}, "−2": {"guest": 0.65, "nearest_neighbours": [{"element": "Ge", "count": 1, "mean_charge": 0.08, "in_the_perfect_crystal": 0.74}, {"element": "Se", "count": 2, "mean_charge": -0.75, "in_the_perfect_crystal": -0.68}, {"element": "S", "count": 1, "mean_charge": -0.91, "in_the_perfect_crystal": -0.86}]}}}, "second_code": {"method": "Our DFT code repeated the stable states in r²SCAN+rVV10 as single points on VASP's structures and spins, with its own PAW files and its own energies of the elements. It then searched each for a lower electronic state, with the spin free and the atoms held. The structures, the band edges, any change in a larger supercell and any hydrogen-like estimate are taken from the first calculation, so those aren't checked.", "levels_above_valence_band": {"(+2/0)": {"VASP_eV": 0.71, "dft_eV": 0.71, "difference_as_percent_of_the_gap": 0.5}, "(0/−2)": {"VASP_eV": 1.05, "dft_eV": 1.06, "difference_as_percent_of_the_gap": 0.5}}, "formation_energy_from_the_elements_in_mid_gap": {"VASP_eV": 0.89, "dft_eV": 0.88, "difference_as_percent": -1.8}, "search_by_charge": {"+2": "It found no state more than 0.05 eV lower.", "0": "It found no state more than 0.05 eV lower.", "−2": "It found no state more than 0.05 eV lower."}}}, "HSE06": {"method": {"name": "HSE06 supercell at one k-point, with the atoms relaxed from where r²SCAN+rVV10 left them after a search in PBEsol, and from the structures that were supplied afterwards, and corrected for its size, with r²SCAN+rVV10's changes of energy in a larger supercell of 144 atoms at four k-points", "program": "Our DFT code, after the semilocal runs in VASP 6.6.1, with our own scripts for the search, the relaxations and the size correction", "known_error": "As it's run here, against 9 measured levels of interstitials (all in Si or Ge), this method was 0.13 eV off on average, or 12% of the gap (28% at worst), where guessing mid-gap is 26% off. Any that it didn't find in the gap (2) count as at its edge. That missed our pass mark, since it lacked over a fifth of the levels. It gave no value for 1 more. The tests of the method as it's run here weren't blind: the calculation, and our rules for which values count, were refined after results on those cases had been seen, though nothing was fitted to them."}, "values": {"host_band_gap_eV": 1.47, "stable_charges": [2, 0, -2], "further_charges_may_be_stable": true, "transition_levels": [{"charges": "+2/0", "above_valence_band_eV": 0.77, "below_conduction_band_eV": 0.69}, {"charges": "0/-2", "above_valence_band_eV": 1.09, "below_conduction_band_eV": 0.38}]}}, "DD-RSH-CAM": {"method": {"name": "DD-RSH-CAM supercell at one k-point, with the atoms relaxed from where r²SCAN+rVV10 left them after a search in PBEsol, and from the structures that were supplied afterwards, and corrected for its size, with r²SCAN+rVV10's changes of energy in a larger supercell of 144 atoms at four k-points", "program": "Our DFT code, after the semilocal runs in VASP 6.6.1, with our own scripts for the search, the relaxations and the size correction", "known_error": "As it's run here, against 9 measured levels of interstitials (all in Si or Ge), this method was 0.23 eV off on average, or 20% of the gap (54% at worst), and mostly too high, where guessing mid-gap is 26% off. Any that it didn't find in the gap (2) count as at its edge. That missed our pass mark, since it lacked over a fifth of the levels. It gave no value for 1 more. The tests of the method as it's run here weren't blind: the calculation, and our rules for which values count, were refined after results on those cases had been seen, though nothing was fitted to them."}, "values": {"host_band_gap_eV": 1.41, "stable_charges": [2, 0, -2], "further_charges_may_be_stable": true, "transition_levels": [{"charges": "+2/0", "above_valence_band_eV": 0.78, "below_conduction_band_eV": 0.64}, {"charges": "0/-2", "above_valence_band_eV": 1.09}]}}}, "formation_energy_from_the_elements_in_mid_gap": {"about": "The guest comes from its element at 0 K, and any atom that it replaces returns to its own, so no compound limits their chemical potentials. The Fermi level is in the middle of HSE06's gap, and each method has its own lowest charge there. The elements have r²SCAN's structures and magnetic orders in each method, but for weak moments and moves worth under 0.05 eV, and any change that r²SCAN found in a larger supercell is added in each. Unless it's noted otherwise, the r²SCAN and rev-vdW-DF2 values are VASP's, shifted by our DFT code's difference from it on single points in r²SCAN. The HSE06 value comes from the same code and supercells as its levels, with no dispersion forces. The rev-vdW-DF2 value comes from single points in VASP on r²SCAN's structures and spins, at each charge within 0.5 eV of the lowest in r²SCAN. HSE06's and rev-vdW-DF2's formation energies haven't been checked against measurements. The charge in mid-gap is 0 in r²SCAN+rVV10, +2 in HSE06, +2 in rev-vdW-DF2.", "r²SCAN+rVV10": {"program": "VASP, shifted towards our DFT code", "charge": 0, "energy_eV": 0.88}, "HSE06": {"program": "our DFT code", "charge": 2, "energy_eV": 0.78, "by_charge_with_fermi_level_at_valence_band_top_eV": {"+2": -0.68, "0": 0.86, "−2": 3.03}}, "rev-vdW-DF2": {"program": "VASP, shifted towards our DFT code", "charge": 2, "energy_eV": 0.96}, "agreement": {"on_the_sign": "they agree", "spread_eV": 0.18, "spread_as_percent_of_the_mean_size": 21}}, "explaining_quantities": {"about": "These are for the first supercell, and the charges that came out stable, except those whose energy is only an estimate. Each functional relaxes from the last one's structure, and stops once it's predicted to gain under 8 meV more (16 in r²SCAN, after its first step), so distances may be a few hundredths of an Å off its own minimum, or still the last one's. One k-point can split bonds that should be equal, by as much as 6% for a soft centre in a narrow gap, and so a splitting of that size doesn't show a real distortion. A guest's move off its site may be false too. Orbitals are Kohn–Sham ones at the supercell's one k-point, which misses the band edges, and count from that functional's own valence-band top with no correction for the cell's charge, so they aren't transition levels. The nearest atoms needn't all be bonded.", "host_band_edges_on_r²SCAN+rVV10's_structure_with_the_mean_potentials_aligned": {"r²SCAN+rVV10": {"valence_band_top_eV": 0.0, "conduction_band_bottom_eV": 1.1}, "HSE06": {"valence_band_top_eV": -0.16, "conduction_band_bottom_eV": 1.3}}, "host_static_permittivity_in_r²SCAN_principal_values": [17.0, 17.6, 21.9], "r²SCAN+rVV10": {"moments_and_shares": "within VASP's atomic spheres", "by_charge": {"+2": {"nearest_atoms_Å": {"Se": [2.4, 2.45, 2.51], "Ge": [2.43]}, "largest_move_of_a_host_atom_Å": 0.5, "the_cell's_moment_μB": 0, "highest_filled_orbital": {"eV": -0.2, "percent_on_the_guest": 0}, "lowest_empty_orbital": {"eV": 1.1, "percent_on_the_guest": 3}}, "0": {"nearest_atoms_Å": {"S": [2.29], "Ge": [2.39], "Se": [2.44, 2.47]}, "largest_move_of_a_host_atom_Å": 1.86, "the_cell's_moment_μB": 0, "highest_filled_orbital": {"percent_on_the_guest": 4}, "lowest_empty_orbital": {"eV": 1.24, "percent_on_the_guest": 1}}, "-2": {"nearest_atoms_Å": {"S": [2.35], "Ge": [2.36], "Se": [2.43, 2.48]}, "largest_move_of_a_host_atom_Å": 1.98, "the_cell's_moment_μB": 0, "highest_filled_orbital": {"eV": 0.2, "percent_on_the_guest": 2}, "lowest_empty_orbital": {"eV": 1.3, "percent_on_the_guest": 1}}}}, "HSE06": {"moments_and_shares": "Hirshfeld's and Voronoi's, in our DFT code", "by_charge": {"+2": {"nearest_atoms_Å": {"Se": [2.41, 2.47, 2.52], "Ge": [2.46]}, "largest_move_of_a_host_atom_Å": 0.48, "the_cell's_moment_μB": 0, "highest_filled_orbital": {"eV": -0.2, "percent_on_the_guest": 1}, "lowest_empty_orbital": {"eV": 1.48, "percent_on_the_guest": 3}}, "0": {"nearest_atoms_Å": {"S": [2.3], "Ge": [2.42], "Se": [2.45, 2.48]}, "largest_move_of_a_host_atom_Å": 1.88, "the_cell's_moment_μB": 0, "highest_filled_orbital": {"percent_on_the_guest": 4}, "lowest_empty_orbital": {"eV": 1.62, "percent_on_the_guest": 1}}, "-2": {"nearest_atoms_Å": {"S": [2.37], "Ge": [2.39], "Se": [2.45, 2.5]}, "largest_move_of_a_host_atom_Å": 2.01, "the_cell's_moment_μB": 0, "highest_filled_orbital": {"eV": 0.19, "percent_on_the_guest": 2}, "lowest_empty_orbital": {"eV": 1.66, "percent_on_the_guest": 0}}}}, "DD-RSH-CAM": {"moments_and_shares": "Hirshfeld's and Voronoi's, in our DFT code", "by_charge": {"+2": {"nearest_atoms_Å": {"Se": [2.43, 2.49, 2.54], "Ge": [2.49, 3.02, 3.04]}, "largest_move_of_a_host_atom_Å": 0.49, "the_cell's_moment_μB": 0, "highest_filled_orbital": {"eV": -0.18, "percent_on_the_guest": 0}, "lowest_empty_orbital": {"eV": 1.44, "percent_on_the_guest": 3}}, "0": {"nearest_atoms_Å": {"S": [2.32], "Ge": [2.45], "Se": [2.47, 2.5]}, "largest_move_of_a_host_atom_Å": 1.88, "the_cell's_moment_μB": 0, "highest_filled_orbital": {"percent_on_the_guest": 4}, "lowest_empty_orbital": {"eV": 1.58, "percent_on_the_guest": 1}}, "-2": {"nearest_atoms_Å": {"S": [2.39], "Ge": [2.43], "Se": [2.47, 2.51]}, "largest_move_of_a_host_atom_Å": 2.01, "the_cell's_moment_μB": 0, "highest_filled_orbital": {"eV": 0.19, "percent_on_the_guest": 2}, "lowest_empty_orbital": {"eV": 1.62, "percent_on_the_guest": 0}}}}}, "structure": {"host": {"relaxed_in": "r²SCAN+rVV10", "relaxed_by": "our DFT code", "cell": {"a": 5.879, "b": 5.879, "c": 11.485, "alpha": 101.76, "beta": 102.22, "gamma": 100.71}, "sites": [["Ge", "2i", 0.1277, 0.246, 0.1248], ["Ge", "2i", 0.2418, 0.616, 0.6208], ["Ge", "2i", 0.2437, 0.8702, 0.3798], ["Ge", "2i", 0.3627, 0.2547, 0.8678], ["Se", "2i", 0.2075, 0.697, 0.1512], ["Se", "2i", 0.2975, 0.8064, 0.8498], ["Se", "2i", 0.3033, 0.2989, 0.3545], ["S", "2i", 0.1889, 0.2112, 0.6502]], "starting_structure": "an ordered model of a disordered alloy, made by putting other elements into a structure from the Materials Project or the Crystallography Open Database and relaxing it with the learned potential PET-OMat"}, "defect_in_r²SCAN+rVV10": {"supercell_vectors_Å": [[-11.759, 0.017, -0.021], [3.539, -2.952, -10.849], [-3.71, -11.548, 0.007]], "the_16_nearest_atoms_from_the_guest_by_charge_Å": {"+2": [["Se", 0.46, -0.46, -2.31], ["Ge", -1.75, 1.33, 1.03], ["Se", 1.91, 0.68, 1.38], ["Se", -0.4, -2.14, 1.26], ["Ge", 0.37, 2.11, -2.12], ["Ge", -2.05, -0.93, -2.03], ["Ge", 2.19, -1.9, 1.11], ["Se", -1.17, 0.86, 3.45], ["Ge", 0.9, 3.97, 0.96], ["Se", -1.69, 3.74, 1.15], ["Se", -2.92, 2.3, -2.15], ["Ge", -1.1, -1.74, 3.77], ["Se", 2.91, 2.31, -2.18], ["Se", -4.09, 0.79, 1.11], ["Ge", -3.83, -1.78, 0.9], ["Ge", 1.36, 1.41, 4.0]], "0": [["S", 0.82, -0.75, 2.0], ["Ge", 0.36, -0.33, -2.34], ["Se", 0.05, 2.43, -0.18], ["Se", -2.38, -0.63, -0.22], ["Ge", -0.3, 2.82, 2.27], ["Ge", -2.86, -0.31, 2.26], ["Ge", 2.55, 2.59, -0.56], ["Se", 3.61, -0.72, -0.28], ["Se", 1.23, -3.58, -0.29], ["Ge", -2.18, -3.12, -0.58], ["Ge", 3.2, -0.35, 2.23], ["Ge", 0.82, -3.16, 2.21], ["Se", -1.19, 0.94, -3.77], ["Se", -2.85, 2.26, 1.94], ["Ge", -3.27, 2.57, -0.6], ["Se", 3.07, 2.2, 1.94]], "-2": [["S", 2.26, 0.63, 0.11], ["Ge", -0.41, 0.22, -2.32], ["Se", -0.9, 0.69, 2.15], ["Se", -0.25, -2.47, 0.08], ["Ge", 2.58, 0.33, 2.45], ["Ge", 2.02, 2.97, -0.36], ["Ge", 0.14, -2.69, 2.55], ["Se", -1.38, 3.53, -0.12], ["S", 1.15, -0.98, -3.51], ["Ge", -2.76, -2.69, -0.3], ["S", -3.84, 0.69, -0.07], ["Ge", 3.02, -2.63, -0.31], ["Ge", -0.14, 2.52, -3.17], ["Se", 2.64, -2.23, 2.23], ["Ge", -0.99, 3.2, 2.39], ["Ge", -3.4, 0.38, 2.3]]}}}, "notes": {"on all the methods": ["Charges from +2 to −2 were calculated, in a supercell of 64 atoms whose images lie 11.8 Å apart. There, at one mean-value k-point, away from Γ, VASP relaxed 122 defect structures with PBEsol, and then, with r²SCAN+rVV10, the best at each charge that the defect held. A relaxation stops, often at its first step in the second functional, once it is predicted to gain under 4 meV more in the first or 8 meV in the second (16 after its first step), and that gain is counted. One that runs out of steps may have up to 50 meV left. The size correction (after Kumagai and Oba) uses a static permittivity of 17 to 22 by axis. Of the structures in PBEsol, 72 began from random places, at charges of +2, +1 and 0, and twelve of these came to no usable end. An earlier best structure at each such charge was also relaxed further in PBEsol, towards a tolerance of 0.2 meV. Where PBEsol left other forms near the best there, the lowest few were relaxed in r²SCAN+rVV10 too. Last, three in PBEsol began from the best structure of a nearby charge. That stage, with its finds carried to nearby charges, lowered the first supercell's own state by 0.12 eV at +2, 0.50 eV at +1 and 0.42 eV at 0. Since the first supercell's size can decide between close structures, one more of them, at a charge of 0, was relaxed in r²SCAN+rVV10 in a larger one too. No clearly lower state came of that. After all that, two more structures were supplied, since other runs of ours suggested a lower state or a further stable charge. At −1 and −2 there were two that we had reached by relaxations, at this charge or others, from a starting structure with the guest in a host atom's place and that atom beside it. Each was relaxed in r²SCAN+rVV10 in the first supercell and, if it was sound there, in the larger one, which decides. At −1 and −2 it gave the only state that the defect holds by itself in r²SCAN+rVV10. This study's search in PBEsol hadn't reached −1 and −2. Each form that we had reached so was also tried in PBEsol at any nearby charge where it seemed promising, and only the best were supplied.", "But for what was supplied, only its likeliest places and some random ones were calculated, so a lower one may have been missed.", "A guest that takes a host atom's site, and leaves that atom between the others, can count as this defect too, but the search often misses such forms. The values aren't compared with those of the two as separate defects, which may cost less.", "At a charge of −2 it has in effect taken one Ge's site in the first supercell, so the atom without a site is the host's.", "Only the nearest neighbours are listed, so longer bonds may be left out.", "Every value leaves out spin–orbit coupling, which in r²SCAN+rVV10 hardly changes the host's gap.", "The host was relaxed with its symmetry kept. On a coarser k-mesh that both codes took, VASP's gap with the supercell's PAW files differs from our DFT code's in HSE06 by −0.006 eV (−0.4%), and in DD-RSH-CAM by +0.026 eV (+1.8%).", "DD-RSH-CAM's share of exact exchange comes from the electronic permittivity in r²SCAN, and wasn't made self-consistent. Fitted to the screening in the random-phase approximation on r²SCAN's bands, its inverse range is 1.24 Å⁻¹.", "The search can still miss a lower structure. In 91 settled defects of a random sample, twelve further random starting structures at each charge that they held lowered the least energy at some Fermi level by over 0.1 eV in 11, in r²SCAN's first supercell. The median of those falls was 0.4 eV (17% of the gap), and the largest 1.9 eV. Counting unstable charges too, 27 of 424 states fell by over 0.1 eV. This record's search had one more round than was tested there, and how often that still misses a structure wasn't measured.", "At a charge of +2 and 0, the search's last stage replaced its earlier state, for a gain of under 0.5 eV. That earlier state could still be the lower in a larger supercell or a hybrid.", "To scale any error here, 0.1 eV is 6.9% of this crystal's gap in HSE06. The tests and other runs of ours that the methods' notes cite mostly used earlier builds of the programs."], "on r²SCAN+rVV10": ["Aligned by the mean electrostatic potential, HSE06's valence-band top lies 0.16 eV below r²SCAN+rVV10's, and its conduction-band bottom 0.19 eV above r²SCAN+rVV10's, whose gap is 1.10 eV with the supercell's settings. Unless it is said below, a deep level stays put while those edges move, so its depth changes by that edge's shift.", "With r²SCAN+rVV10, VASP also relaxed the states that are stable or nearly so in a larger supercell, of 144 atoms whose images lie 15.6 Å apart, and corrected them likewise. That changed their energies by −0.09 eV at +2, +0.03 eV at +1, −0.02 eV at 0, +0.15 eV at −1 and +0.13 eV at −2. In that cell they and the perfect crystal were last relaxed with four k-points in place of one, which by itself changed their energies by up to 0.10 eV. The results include those changes, while the structures and the relaxation that follows a capture are the first cell's. Any other charge takes the change of the nearest one that was repeated. Counting from the valence-band top, the first cell alone gave (+2/+1) at 0.66 eV; (+1/0) at 0.69 eV; (0/−2) at 0.97 eV.", "The level (+2/0) takes more than one electron at once, but there the charge +1 lies 0.07 eV higher, so near that a negative U isn't shown. The level (0/−2) takes more than one electron at once (negative U), and there the charge −1 lies 0.13 eV higher.", "At a charge of +2, it has 3 Se at 2.40 to 2.51 Å and 1 Ge at 2.43 Å. At a charge of 0, it has 1 S at 2.29 Å, 1 Ge at 2.39 Å and 2 Se at 2.44 to 2.47 Å, and one Ge atom has moved 1.9 Å away from it. At a charge of −2, it has 1 S at 2.35 Å, 1 Ge at 2.36 Å and 2 Se at 2.43 to 2.48 Å, and one Ge atom has moved 2.0 Å away from it.", "These energies put the crystal 31 meV per atom above its competing phases of other formulas, so it is taken as level with them, which narrows the chemical potentials' range or fixes them. From its element at 0 K, whatever else that would form, it costs 1.35 eV less.", "At a charge of +1 the defect can capture a hole from the valence-band top, which frees 0.77 eV. The atoms then rearrange, by 29.2 amu^½ Å in mass-weighted distance, and give 0.25 eV to phonons. An atom moves by 1.5 Å or more, even to the nearest copy of the final structure. Any error in HSE06's gap passes into these energies. So this capture's relaxation probably includes a step from one well to another, which one pair of parabolas doesn't describe, and no phonon energy, Huang–Rhys factor, barrier or width is given. This capture is at the level (+2/+1), 0.77 eV above the valence-band top and 0.68 eV below the conduction-band bottom. That isn't among the levels above, since the state at a charge of +1 misses being stable by 0.07 eV where it comes nearest. In that state, with one unpaired electron and 52% of the atoms' spin on two Ge and one Se, it has 1 S at 2.27 Å, 1 Ge at 2.43 Å and 2 Se at 2.44 Å, and one Ge atom has moved 1.8 Å away from it. In our tests of an earlier version of this method in GaN, emission peaks were 0.15 to 0.9 eV too low, or 4 to 26% of its gap. In r²SCAN+rVV10 a larger supercell with four k-points makes the relaxation energy 92% higher. Neither cell's value is known to be right. This capture's own is the first cell's, so it and the distance, Huang–Rhys factor, barrier and emission that go with it can't be trusted. The zero-phonon line doesn't depend on it.", "The study stops at a charge of −2, though the defect may have room for more electrons. So a level may be missing, and the formation energy too high where the Fermi level is high.", "The chemical potentials rest on energies at 0 K in r²SCAN+rVV10, by our DFT code, of the elements, the host and any competing phases, each relaxed within its symmetry and searched for lower magnetic states in small cells. Those phases were picked from lists of known and predicted crystals by earlier calculations and learned potentials' estimates, so one may have been missed. Unmeasured cells that seem to be only the host with a little of the guest weren't counted."], "on HSE06": ["Our DFT code then relaxed the perfect cell and five of the defect's structures in HSE06, on the same lattice but without dispersion forces. The perfect cell's atoms moved by up to 0.02 Å, which gained 0.02 eV, and the defect's structures were given the same moves beforehand. The valence-band top and the gap of 1.47 eV are HSE06's by our DFT code for the crystal's own cell, whose atoms were relaxed likewise, but on a k-mesh and with its symmetry kept. That widened the gap by 0.01 eV.", "At each structure's end our DFT code searched for a lower electronic state, with the net spin free. The atoms were held in that search, so it can miss a state that is lower only once they have moved. For the states that count it found none more than 0.03 eV lower.", "Last, this hybrid relaxed the defect straight from each supplied structure. At −1 and −2 that gave the state that counts, whose gain on relaxing is from there.", "With r²SCAN+rVV10, VASP also relaxed the states that are stable or nearly so in a larger supercell, of 144 atoms whose images lie 15.6 Å apart, and corrected them likewise. That changed their energies by −0.09 eV at +2, +0.03 eV at +1, −0.02 eV at 0, +0.15 eV at −1 and +0.13 eV at −2. In that cell they and the perfect crystal were last relaxed with four k-points in place of one, which by itself changed their energies by up to 0.10 eV. HSE06 wasn't run in that cell, and its energies at those charges are given the same changes. Any other charge takes the change of the nearest one that was repeated.", "As the Fermi level rises through the gap, the defect's charge goes from +2 to 0, then −2. (+2/0) lies 0.77 eV above the valence-band top and 0.69 eV below the conduction-band bottom. It takes more than one electron at once (negative U), and there the charge +1 lies 0.13 eV higher. (0/−2) lies 1.09 eV above the valence-band top and 0.38 eV below the conduction-band bottom. It takes more than one electron at once (negative U), and there the charge −1 lies 0.18 eV higher.", "Counting from the valence-band top, the study from r²SCAN+rVV10's energies, in HSE06's gap of 1.46 eV on r²SCAN's structure, has (+2/0) at 0.71 eV; (0/−2) at 1.05 eV.", "At a charge of +2, it has 3 Se at 2.41 to 2.52 Å and 1 Ge at 2.46 Å. At a charge of 0, it has 1 S at 2.30 Å, 1 Ge at 2.42 Å and 2 Se at 2.45 to 2.48 Å, and one Ge atom has moved 1.9 Å away from it. At a charge of −2, it has 1 S at 2.37 Å, 1 Ge at 2.39 Å and 2 Se at 2.45 to 2.50 Å, and one Ge atom has moved 2.0 Å away from it.", "The defect's own relaxation in HSE06 gained 0.03 eV at +2, 0.02 eV at +1, 0.03 eV at 0, 0.03 eV at −1 and 0.03 eV at −2.", "The following capture's numbers are only for information, and aren't settled, since one of its two states isn't counted as stable. At a charge of +1 the defect can capture an electron from the conduction-band bottom, which frees 0.83 eV. The atoms then move, by 5.2 amu^½ Å in mass-weighted distance, and give 0.37 eV to phonons, so the emission peaks at 0.46 eV. Of that relaxation, 0.03 eV is the correction for the cell's size, mostly for the ions' polarisation beyond it. The motion and its forces are only those within the cell. By the forces that set off that motion, the phonons' mean energy is 15 meV, and so the Huang–Rhys factor is 25. That makes the band 0.18 eV wide at half its height in the cold, and 0.33 eV at 300 K. The two states' parabolas cross 0.14 eV up, which is the classical barrier to capture without light. Any error in HSE06's gap passes into these energies. This capture is at the level (+1/0), 0.64 eV above the valence-band top and 0.83 eV below the conduction-band bottom. That isn't among the levels above, since the state at a charge of +1 misses being stable by 0.13 eV where it comes nearest. In that state, with one unpaired electron and 46% of the atoms' spin on two Ge and one Se, it has 1 S at 2.28 Å, 1 Ge at 2.45 Å and 2 Se at 2.46 Å, and one Ge atom has moved 1.8 Å away from it.", "The study stops at a charge of −2, though the defect may have room for more electrons. So a level may be missing where the Fermi level is high."], "on DD-RSH-CAM": ["Our DFT code then relaxed the perfect cell and five of the defect's structures in DD-RSH-CAM, on the same lattice but without dispersion forces. The perfect cell's atoms moved by up to 0.02 Å, which gained 0.01 eV, and the defect's structures were given the same moves beforehand. The valence-band top and the gap of 1.41 eV are DD-RSH-CAM's by our DFT code for the crystal's own cell, whose atoms were relaxed likewise, but on a k-mesh and with its symmetry kept. That hardly changed the gap. DD-RSH-CAM's share of exact exchange falls from 100% at short range to 8% at long range, which is the inverse of the crystal's electronic permittivity, and is half way between at 0.4 Å.", "At each structure's end our DFT code searched for a lower electronic state, with the net spin free. The atoms were held in that search, so it can miss a state that is lower only once they have moved. For the states that count it found none more than 0.03 eV lower.", "Last, this hybrid relaxed the defect straight from each supplied structure. At −1 and −2 that gave the state that counts, whose gain on relaxing is from there.", "With r²SCAN+rVV10, VASP also relaxed the states that are stable or nearly so in a larger supercell, of 144 atoms whose images lie 15.6 Å apart, and corrected them likewise. That changed their energies by −0.09 eV at +2, +0.03 eV at +1, −0.02 eV at 0, +0.15 eV at −1 and +0.13 eV at −2. In that cell they and the perfect crystal were last relaxed with four k-points in place of one, which by itself changed their energies by up to 0.10 eV. DD-RSH-CAM wasn't run in that cell, and its energies at those charges are given the same changes. Any other charge takes the change of the nearest one that was repeated.", "As the Fermi level rises through the gap, the defect's charge goes from +2 to 0, then −2. (+2/0) lies 0.78 eV above the valence-band top and 0.64 eV below the conduction-band bottom. It takes more than one electron at once (negative U), and there the charge +1 lies 0.12 eV higher. (0/−2) lies 1.09 eV above the valence-band top and 0.32 eV below the conduction-band bottom. It takes more than one electron at once (negative U), and there the charge −1 lies 0.14 eV higher.", "Counting from the valence-band top, the study from r²SCAN+rVV10's energies, in HSE06's gap of 1.5 eV, has (+2/0) at 0.71 eV; (0/−2) at 1.05 eV. That puts (+2/0) 0.75 eV and (0/−2) 0.41 eV below HSE06's conduction-band bottom.", "At a charge of +2, it has 3 Se at 2.43 to 2.54 Å and 1 Ge at 2.49 Å. At a charge of 0, it has 1 S at 2.32 Å, 1 Ge at 2.45 Å and 2 Se at 2.47 to 2.50 Å, and one Ge atom has moved 1.9 Å away from it. At a charge of −2, it has 1 S at 2.39 Å, 1 Ge at 2.43 Å and 2 Se at 2.47 to 2.51 Å, and one Ge atom has moved 2.0 Å away from it.", "The defect's own relaxation in DD-RSH-CAM gained 0.05 eV at +2, 0.04 eV at +1, 0.05 eV at 0, 0.04 eV at −1 and 0.04 eV at −2.", "The following capture's numbers are only for information, and aren't settled, since one of its two states isn't counted as stable. At a charge of +1 the defect can capture an electron from the conduction-band bottom, which frees 0.76 eV. The atoms then move, by 5.4 amu^½ Å in mass-weighted distance, and give 0.34 eV to phonons, so the emission peaks at 0.42 eV. Of that relaxation, 0.03 eV is the correction for the cell's size, mostly for the ions' polarisation beyond it. The motion and its forces are only those within the cell. By the forces that set off that motion, the phonons' mean energy is 15 meV, and so the Huang–Rhys factor is 22. That makes the band 0.17 eV wide at half its height in the cold, and 0.32 eV at 300 K. The two states' parabolas cross 0.13 eV up, which is the classical barrier to capture without light. Any error in DD-RSH-CAM's gap passes into these energies. This capture is at the level (+1/0), 0.65 eV above the valence-band top and 0.76 eV below the conduction-band bottom. That isn't among the levels above, since the state at a charge of +1 misses being stable by 0.12 eV where it comes nearest. In that state, with one unpaired electron and 52% of the atoms' spin on three Ge and one Se, it has 1 S at 2.30 Å, 1 Ge at 2.48 Å and 2 Se at 2.48 Å, and one Ge atom has moved 1.8 Å away from it.", "The study stops at a charge of −2, though the defect may have room for more electrons. So a level may be missing where the Fermi level is high."]}, "run_times": ["HSE06 single point, with a search for lower states, in our DFT code, 2 runs (64 to 65 atoms): 175 to 350 s each on 8 vCPUs (Intel Xeon).", "HSE06 relaxation, with a search for lower states, in our DFT code, 4 runs (64 to 65 atoms): 213 to 1,165 s each on 8 vCPUs (Intel Xeon).", "HSE06 band edges of the host in our DFT code (16 atoms): 18 s on 16 vCPUs (AMD EPYC).", "HSE06 relaxation of the host's own cell in our DFT code (16 atoms): 236 s on 8 vCPUs (Intel Xeon).", "HSE06 band edges of the host in our DFT code (16 atoms): 35 s on 8 vCPUs (AMD EPYC).", "DD-RSH-CAM single point, with a search for lower states, in our DFT code, 2 runs (64 to 65 atoms): 431 to 487 s each on 8 vCPUs (Intel Xeon).", "DD-RSH-CAM relaxation, with a search for lower states, in our DFT code, 4 runs (64 to 65 atoms): 462 to 2,699 s each on 8 vCPUs (Intel Xeon).", "DD-RSH-CAM band edges of the host in our DFT code (16 atoms): 32 s on 16 vCPUs (AMD EPYC).", "DD-RSH-CAM relaxation of the host's own cell in our DFT code (16 atoms): 495 s on 8 vCPUs (Intel Xeon).", "DD-RSH-CAM band edges of the host in our DFT code (16 atoms): 177 s on 8 vCPUs (Intel Xeon).", "HSE06 relaxation, with a search for lower states, in our DFT code, 2 runs (65 atoms): 15 to 17 s each on one H100.", "DD-RSH-CAM relaxation, with a search for lower states, in our DFT code, 2 runs (65 atoms): 21 to 23 s each on one H100.", "HSE06 single point of a reference in our DFT code (2 atoms): 15 s on 8 vCPUs (AMD EPYC).", "r²SCAN+rVV10 single point, with a search for lower states, in our DFT code, 4 runs (64 to 65 atoms): 53 to 228 s each on 8 vCPUs (AMD EPYC, Intel Xeon).", "r²SCAN+rVV10 single point of a reference in our DFT code (2 atoms): 4 s on 8 vCPUs (AMD EPYC)."]}